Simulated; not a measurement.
{"formula": "LaSc2MgPd4", "space_group": "R-3m", "property": "electric field gradients and quadrupole couplings", "method": {"name": "r²SCAN", "program": "our DFT code", "known_error": "In our tests on 74 crystals, 83 quadrupole couplings of various elements lay typically 10% from the measured ones, and within 25% four times in five, though small ones can be far off."}, "notes": ["The gradients are for atoms at rest. Vzz is the tensor's principal value of largest size. A coupling is the size of eQVzz/h, for the isotope's tabulated quadrupole moment Q (Stone, IAEA, INDC(NDS)-0833, 2021). A site's number counts its element's sites in the structure's order."], "caution": "Some of these results are doubtful; see the notes after them.", "structure": {"cell": {"a": 4.561, "c": 26.408}, "sites": [["La", "3a", 0, 0, 0], ["Sc", "6c", 0, 0, 0.2363], ["Mg", "3b", 0, 0, 0.5], ["Pd", "6c", 0, 0, 0.1305], ["Pd", "6c", 0, 0, 0.3993]], "relaxed_in": "r²SCAN", "starting_structure": "a calculated one from the Alexandria database"}, "values": {"sites": {"La": {"Vzz_1e21_V_per_m2": -1.74, "asymmetry": 0.0, "isotope": "139La", "quadrupole_coupling_size_MHz": 8.66, "highest_NQR_line_MHz": 1.86}, "Sc": {"Vzz_1e21_V_per_m2": 3.41, "asymmetry": 0.0, "Vzz_axis": "along c (towards a neighbouring Pd)", "isotope": "45Sc", "quadrupole_coupling_size_MHz": 18.1, "highest_NQR_line_MHz": 3.89}, "Mg": {"Vzz_1e21_V_per_m2": -0.29, "asymmetry": 0.0, "isotope": "25Mg", "quadrupole_coupling_size_MHz": 1.4, "highest_NQR_line_MHz": 0.42}, "Pd1": {"Vzz_1e21_V_per_m2": 1.66, "asymmetry": 0.0, "isotope": "105Pd", "quadrupole_coupling_size_MHz": 26.6, "highest_NQR_line_MHz": 7.97}, "Pd2": {"Vzz_1e21_V_per_m2": -2.7, "asymmetry": 0.0, "isotope": "105Pd", "quadrupole_coupling_size_MHz": 43.1, "highest_NQR_line_MHz": 12.9}}}, "ground_state": {"method": "r²SCAN", "program": "our DFT code", "energy_above_hull_meV_per_atom": 58, "magnetic_order": "none"}, "notes_on_the_results": {"notes": ["The gradient at Pd1 and Pd2 is what is left of large parts that cancel. In our repeats of gradients over 0.3 × 10²¹ V/m² that passed our other checks, our DFT code's and VASP's sizes differed by over a quarter at 3 of 36 sites of Pd and 12 of 55 of Pt.", "At La, Mg, Pd1 and Pd2, a coarser mesh of k-points may change the gradient by up to a quarter, or by 0.04 × 10²¹ V/m² where it is small."]}, "run_times": {"this_property": ["Our DFT code, r²SCAN single point with electric field gradients, 2 runs (8 atoms): 11 s (1,372 k-points) and 15 s (2,916 k-points) on 16 vCPUs (AMD EPYC)."]}}